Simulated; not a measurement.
{"formula": "CaScMo2O8", "space_group": "I-4", "property": "electric field gradients and quadrupole couplings", "method": {"name": "r²SCAN+U (U = 2.7 eV on Mo)", "program": "dft", "known_error": "In our tests on 74 crystals, none a known magnet or with a U, 83 quadrupole couplings lay typically 10% from the measured ones, but small ones can be far off, and in four salts with nearly degenerate d orbitals Fe's Mössbauer splittings were mostly 1.6 to 3 times too large."}, "notes": ["The gradients are for atoms at rest. Vzz is the tensor's principal value of largest size. A coupling is the size of eQVzz/h, for the isotope's tabulated quadrupole moment Q (Stone, IAEA, INDC(NDS)-0833, 2021). A site's number counts its element's sites in the structure's order.", "The gradients are those of the magnetic state, whose order, uneven filling of the orbitals or slight distortion can give a site a gradient or an asymmetry that the structure's symmetry forbids. Where it makes a site's atoms differ, the largest is given. An NQR line leaves out the hyperfine field of that order, which would split it.", "The remaining notes are on the crystal's structure and ground state.", "The gap in r²SCAN+U may be too narrow, but a U on Mo or W can also open a gap in a crystal that is really a metal.", "r²SCAN+U can choose the wrong magnetic order, or give one to a crystal that really has none.", "A U can give moments to a compound with one d electron that really has none, as it does the metal SrVO₃, and VO₂, whose ions really pair."], "caution": "The crystal's structure or ground state is in some doubt; see the notes after the results.", "structure": {"cell": {"a": 5.067, "c": 11.047}, "sites": [["Ca", "2a", 0, 0, 0], ["Sc", "2c", 0, 0.5, 0.25], ["Mo", "2b", 0, 0, 0.5], ["Mo", "2d", 0, 0.5, 0.75], ["O", "8g", 0.1648, 0.2445, 0.4123], ["O", "8g", 0.1895, 0.761, 0.8288]], "relaxed_in": "r²SCAN+U (U = 2.7 eV on Mo)", "starting_structure": "a calculated one from the Alexandria database"}, "values": {"sites": {"Ca": {"Vzz_1e21_V_per_m2": -0.94, "asymmetry": 0.0, "isotope": "43Ca", "quadrupole_coupling_size_MHz": 0.923, "highest_NQR_line_MHz": 0.198}, "Sc": {"Vzz_1e21_V_per_m2": 2.51, "asymmetry": 0.0, "Vzz_axis": "along c", "isotope": "45Sc", "quadrupole_coupling_size_MHz": 13.3, "highest_NQR_line_MHz": 2.86}, "Mo1": {"Vzz_1e21_V_per_m2": 5.08, "asymmetry": 0.0, "isotope": "95Mo", "quadrupole_coupling_size_MHz": 2.7, "highest_NQR_line_MHz": 0.811}, "Mo2": {"Vzz_1e21_V_per_m2": 2.55, "asymmetry": 0.01, "isotope": "95Mo", "quadrupole_coupling_size_MHz": 1.36, "highest_NQR_line_MHz": 0.407}, "O1": {"Vzz_1e21_V_per_m2": 3.23, "asymmetry": 0.22, "isotope": "17O", "quadrupole_coupling_size_MHz": 2.0, "highest_NQR_line_MHz": 0.594}, "O2": {"Vzz_1e21_V_per_m2": 4.38, "asymmetry": 0.55, "isotope": "17O", "quadrupole_coupling_size_MHz": 2.71, "highest_NQR_line_MHz": 0.772}}}, "ground_state": {"method": "r²SCAN+U", "program": "dft", "energy_above_hull_meV_per_atom": 64, "magnetic_order": "antiferromagnetic"}, "notes_on_the_results": {"notes": ["The remaining notes are on the crystal's structure and ground state.", "The electrons with a U may settle in several states, and this is the lowest that a search found in this cell."]}, "run_times": {"this_property": ["r²SCAN+U single point with electric field gradients (24 atoms, 128 k-points, spin-polarised): 42 s on 16 vCPUs (AMD EPYC)."]}}